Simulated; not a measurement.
{"formula": "YSnTe3", "space_group": "C2/m", "property": "phonon spectrum", "method": {"name": "harmonic phonons by finite displacements in r²SCAN+rVV10", "program": "Our DFT code for the forces and phonopy 4.13 for the interpolation, with our own scripts for the force constants and sums", "known_error": "In our tests of r²SCAN, 11 of 136 crystals with a measured structure had an imaginary mode, and in 7 crystals whose lowest mode was at 20i to 73i cm⁻¹, VASP's lay within 9 cm⁻¹ of it."}, "notes": ["The force constants are from frozen waves at 6 distinct wavevectors, on a superlattice that is at least 9 Å across. The softest waves were calculated again with more k-points.", "The electrons are smeared by 0.15 eV, which weakens any anomaly that comes from the Fermi surface.", "The zone's boundary is listed only where a wave doubles the cell.", "In a metal an imaginary mode can depend on the functional: in our test on a compound without moments, one of about 70i cm⁻¹ in r²SCAN was a real 75 in PBEsol.", "The k-points can move a metal's low modes far: in our tests a denser mesh raised one by half in one metal, and made a large imaginary one real in another.", "The dispersion's lines are in the reciprocal axes of the conventional cell, and run from Γ up to the wave that doubles the primitive cell. A point with * is interpolated, which is least sure for the lowest branches, and can make a real mode imaginary. On a superlattice under 10 Å across, a low mode with * can be off by half or more, as one was in our test of HfVGe. A mode with * that lies below the lowest calculated one may be the interpolation's own error.", "A negative frequency is an imaginary one.", "Wavevectors q are in the reciprocal axes of the conventional cell.", "The values leave out spin–orbit coupling."], "caution": "Some of these results are doubtful; see the notes after them.", "structure": {"cell": {"a": 18.605, "b": 4.51, "c": 8.158, "beta": 104.19}, "sites": [["Y", "4i", 0.2191, 0, 0.2472], ["Sn", "4i", 0.4528, 0, 0.3042], ["Te", "4i", 0.0354, 0, 0.1743], ["Te", "4i", 0.1692, 0, 0.5793], ["Te", "4i", 0.3333, 0, 0.009]], "relaxed_in": "r²SCAN+rVV10", "starting_structure": "a calculated one from the Alexandria database"}, "values": {"has_imaginary_modes": true, "most_imaginary_frequency_cm-1": -7, "most_imaginary_at": "q = (0, 0, 1/2)", "highest_frequency_cm-1": 183, "optical_frequencies_at_gamma_cm-1": [29, 34, 38, 52, 55, 72, 78, 80, 82, 87, 87, 94, 103, 104, 106, 110, 123, 126, 134, 139, 141, 143, 145, 150, 162, 167, 174], "frequencies_at_zone_boundary_cm-1": {"q = (0, 0, 1/2)": [-7, 12, 35, 43, 43, 47, 49, 56, 65, 70, 73, 85, 86, 89, 97, 97, 102, 102, 110, 124, 128, 137, 138, 143, 144, 150, 154, 165, 168, 183], "q = (1, 0, 1/2)": [20, 24, 33, 44, 45, 48, 48, 53, 59, 75, 78, 79, 88, 88, 90, 104, 104, 106, 112, 121, 129, 136, 137, 143, 145, 147, 149, 168, 173, 179], "q = (1, 0, 0)": [25, 27, 28, 32, 38, 44, 55, 59, 62, 67, 68, 83, 85, 86, 88, 100, 105, 109, 112, 124, 127, 137, 139, 141, 145, 152, 158, 159, 171, 175], "q = (1/2, 1/2, 0)": [33, 38, 43, 53, 56, 59, 65, 68, 70, 74, 76, 80, 85, 90, 90, 104, 105, 108, 109, 117, 120, 130, 131, 142, 148, 150, 157, 160, 161, 170], "q = (1/2, 1/2, 1/2)": [36, 36, 38, 51, 51, 56, 58, 67, 68, 73, 75, 83, 84, 89, 96, 106, 108, 113, 115, 117, 120, 129, 130, 141, 146, 148, 157, 161, 162, 171]}, "dispersion_cm-1": {"(ζ, 0, 0)": {"ζ = 0": [0, 0, 0, 29, 34, 38, 52, 55, 72, 78, 80, 82, 87, 87, 94, 103, 104, 106, 110, 123, 126, 134, 139, 141, 143, 145, 150, 162, 167, 174], "ζ = 1/2*": [17, 18, 26, 28, 34, 38, 55, 57, 67, 70, 76, 85, 86, 87, 91, 99, 104, 109, 110, 124, 127, 134, 139, 141, 145, 149, 155, 162, 167, 175], "ζ = 1": [25, 27, 28, 32, 38, 44, 55, 59, 62, 67, 68, 83, 85, 86, 88, 100, 105, 109, 112, 124, 127, 137, 139, 141, 145, 152, 158, 159, 171, 175]}, "(0, ζ, 0)": {"ζ = 0": [0, 0, 0, 29, 34, 38, 52, 55, 72, 78, 80, 82, 87, 87, 94, 103, 104, 106, 110, 123, 126, 134, 139, 141, 143, 145, 150, 162, 167, 174], "ζ = 1/6*": [-14, 20, 37, 40, 43, 47, 49, 66, 70, 77, 78, 82, 87, 88, 92, 105, 105, 106, 111, 120, 123, 133, 136, 140, 143, 149, 151, 161, 164, 173], "ζ = 1/2*": [33, 37, 42, 55, 55, 60, 65, 67, 70, 72, 79, 80, 84, 89, 92, 101, 106, 108, 109, 117, 121, 130, 131, 144, 146, 150, 157, 160, 161, 170], "ζ = 1": [25, 27, 28, 32, 38, 44, 55, 59, 62, 67, 68, 83, 85, 86, 88, 100, 105, 109, 112, 124, 127, 137, 139, 141, 145, 152, 158, 159, 171, 175]}, "(0, 0, ζ)": {"ζ = 0": [0, 0, 0, 29, 34, 38, 52, 55, 72, 78, 80, 82, 87, 87, 94, 103, 104, 106, 110, 123, 126, 134, 139, 141, 143, 145, 150, 162, 167, 174], "ζ = 1/4*": [4, 11, 31, 37, 38, 40, 52, 55, 64, 71, 78, 85, 87, 89, 91, 101, 103, 108, 110, 124, 127, 136, 138, 142, 144, 146, 152, 163, 170, 178], "ζ = 1/2": [-7, 12, 35, 43, 43, 47, 49, 56, 65, 70, 73, 85, 86, 89, 97, 97, 102, 102, 110, 124, 128, 137, 138, 143, 144, 150, 154, 165, 168, 183]}}, "density_of_states": {"bin_width_cm-1": 10, "percent_of_modes": [1, 2, 2, 6, 5, 8, 7, 6, 10, 4, 9, 6, 5, 6, 9, 5, 6, 3, 0], "percent_imaginary": 0.4}, "mean_frequency_cm-1": null, "zero_point_energy_meV_per_atom": null, "vibrational_entropy_J_per_K_mol_atoms": null, "isochoric_heat_capacity_J_per_K_mol_atoms": null}, "ground_state": {"method": "r²SCAN+rVV10", "program": "our DFT code", "energy_above_hull_meV_per_atom": 71, "magnetic_order": "none"}, "notes_on_the_results": {"notes": ["There are imaginary modes at 1 of the 6 wavevectors that were calculated. The lowest calculated mode is 7i cm⁻¹ at q = (0, 0, 1/2). It has 48% of its kinetic energy on Te and 45% on Sn, and moves the atoms mostly along b. Sn moves furthest. So the crystal, as calculated, would probably distort at 0 K, unless zero-point motion prevents it. Heat can make such a structure stable, which harmonic phonons can't show.", "The sums over the modes don't count as values, since they need every mode to be real. With every imaginary mode, which is 0.4% of all, taken as a real one of the same size, the sums over the zone give a mean frequency of 98 cm⁻¹, a zero-point energy of 18.3 meV per atom, and at 298 K an entropy of 47.1 and a heat capacity of 24.4 J/(K·mol of atoms).", "It's calculated as a metal, without LO–TO splitting, so if the real crystal has a gap, the top of each band of modes may be too low.", "The remaining notes are on the crystal's structure and ground state.", "The ground state's bands, in r²SCAN+rVV10, touch or overlap only slightly, and that functional can close a real gap."]}, "run_times": {"this_property": ["Our DFT code, r²SCAN+rVV10 single point, 104 runs: from 17 s (10 atoms, 192 k-points) to 3.9 min (20 atoms, 240 k-points) on 16 vCPUs, summing to 2.4 h.", "phonopy, phonon spectrum and thermal properties from given force constants (10 atoms): 2 s on 4 vCPUs (AMD EPYC).", "phonopy, phonon density of states from given force constants (10 atoms): 1 s on 4 vCPUs (AMD EPYC).", "phonopy, phonon dispersion from given force constants (10 atoms): 2 s on 4 vCPUs (AMD EPYC).", "Together these used 38 vCPU-hours."]}}